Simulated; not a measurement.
{"formula": "Cu2PSe4", "space_group": "I-42m", "property": "relaxed structure and formation energy", "method": {"name": "r²SCAN", "program": "dft", "known_error": "On compounds other than oxides and halides in our tests, it missed measured formation enthalpies by 0.06 eV per atom and volumes by 1.6% on average. Its competing phases and elements may have used one too. Put on one zero, their energies agreed within 0.13 meV per atom in nine of ten, but about one magnetic run in fifty ended in another state."}, "notes": ["A learned potential took the relaxation's first steps, and DFT finished it. No distortion of lower symmetry was looked for, except any that an order of spins or orbitals brings, so the crystal may be unstable against one.", "The hull is built from a list of measured and predicted phases of these elements, in the same method. Most of those were relaxed by a learned potential and then loosely by DFT, which in a few left the potential's cell as it was.", "In our tests the cohesive energies of 22 transition metals missed by 0.4 eV per atom on average, and a compound carries its elements' errors in proportion.", "The states at the Fermi level are averaged over about 0.1 eV.", "The formation energy is relative to fcc Cu, black P (measured enthalpies usually start from red P or else from white P, which lies higher) and trigonal Se.", "Our list of phases has no other structure of this formula, so none was compared."], "values": {"formation_energy_eV_per_atom": -0.177, "energy_above_hull_meV_per_atom": 0, "cohesive_energy_eV_per_atom": 3.22, "band_gap_eV": 0.0, "states_at_fermi_level_per_eV_per_atom": 0.97, "unenhanced_sommerfeld_coefficient_mJ_per_K2_per_mol_of_atoms": 2.29, "density_g_per_cm3": 4.99, "volume_Å3_per_atom": 22.52, "magnetic_order": "none", "dimensions_of_bonding": 3, "is_polar": false, "nearest_neighbours_Å": {"P–Se": 2.24, "Cu–Se": 2.38}, "neighbours": {"Cu": "4 Se at 2.38 Å [CuSe₄ tetrahedron, angles 107 to 115°]", "P": "4 Se at 2.24 Å", "Se": "1 P at 2.24 Å and 2 Cu at 2.38 Å"}, "lowest_mixture_of_other_formulas": [{"formula": "Cu3PSe4", "space_group": "Pmn2_1", "share_of_atoms": 0.762, "formation_energy_eV_per_atom": -0.206, "structure_is_from": "the Materials Project"}, {"formula": "P2Se7", "space_group": "P-1", "share_of_atoms": 0.214, "formation_energy_eV_per_atom": -0.056, "structure_is_by_analogy": true}, {"formula": "Se", "share_of_atoms": 0.024}], "energy_above_that_mixture_meV_per_atom": -8}, "structure": {"cell": {"a": 5.679, "c": 9.779}, "sites": [["Cu", "4d", 0, 0.5, 0.25], ["P", "2a", 0, 0, 0], ["Se", "8i", 0.238, 0.238, 0.1197]], "relaxed_in": "r²SCAN", "before_relaxation": {"source": "a calculated one from the Open Quantum Materials Database", "space_group": "I-42m", "cell": {"a": 5.709, "c": 9.905}, "sites": [["Cu", "4d", 0, 0.5, 0.25], ["P", "2a", 0, 0, 0], ["Se", "8i", 0.2388, 0.2388, 0.1194]]}}, "notes_on_the_results": {"notes": ["Through its 4 Se, Cu shares corners with 4 Cu (Cu–Se–Cu 115°) and 4 P. Through its 4 Se, P shares corners with 8 Cu.", "The relaxed crystal is itself among the listed phases, one from OQMD.", "No lower state came from starting with parallel or opposed spins. The first, coarse run had moments, which died in the relaxation."]}, "run_times": {"relaxation_and_ground_state": ["The learned potential PET-MAD, first guess at the structure, which DFT may not use (7 atoms): 13 s on 4 vCPUs (AMD EPYC).", "r²SCAN single point, 10 runs: from 10 s (7 atoms, 75 k-points, spin-polarised) to 24 s (14 atoms, 100 k-points, spin-polarised, light settings) on 4 vCPUs (AMD EPYC), summing to 2.7 min.", "r²SCAN single point, 2 runs (14 atoms, 108 k-points, spin-polarised, light settings): 14 to 16 s each on 16 vCPUs (AMD EPYC).", "r²SCAN relaxation, 2 runs (7 atoms, 245 k-points, spin-polarised, 7 steps): 20 to 25 s each on 16 vCPUs (AMD EPYC).", "r²SCAN single point with band energies (7 atoms, 288 k-points, bands at 153 k-points): 31 s on 4 vCPUs (AMD EPYC).", "Together these used 34 vCPU-minutes."]}}